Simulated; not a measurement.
{"formula": "BaAl2Ge2O8", "space_group": "C2/c", "property": "point defect", "of": {"defect": "N on O's site", "site": ["O", "8f", 0.249, 0.3826, 0.9987]}, "method": {"name": "r²SCAN supercell at one k-point, searched from several starting structures in PBEsol, corrected for its size, and set against HSE06's band edges", "program": "VASP 6.6.1, with our DFT code for the band edges and the permittivity, and pydefect 0.10.1 for the correction", "known_error": "Twenty-four acceptors' levels were 0.26 eV from measured ones on average, and mostly too deep; formation energies were 0.5 eV off for Schottky and Frenkel pairs, nearly all in halides, and a like calculation of neutral oxygen vacancies was 0.8 eV off."}, "notes": ["Only the nearest neighbours are listed, so longer bonds may be left out.", "The remaining notes are on the crystal's structure and ground state.", "A real form can lie above another if it is made at high pressure or temperature. DFT can also misrank two forms, as r²SCAN puts rutile above anatase, and hcp Co above bcc.", "The gap in r²SCAN is typically 20 to 30% too narrow, by our tests."], "caution": "Some of these results are doubtful; see the notes after them.", "values": {"stable_charges": null, "transition_levels": null, "formation_energy_with_fermi_level_at_valence_band_top_eV": null, "formation_energy_with_fermi_level_in_mid_gap_eV": null}, "structure": {"cell": {"a": 13.64, "b": 13.405, "c": 8.829, "beta": 100.95}, "sites": [["Ba", "8f", 0.1843, 0.2497, 0.2112], ["Al", "8f", 0.0769, 0.1308, 0.5255], ["Al", "8f", 0.1367, 0.4305, 0.8914], ["Ge", "8f", 0.0769, 0.3677, 0.5228], ["Ge", "8f", 0.1389, 0.0693, 0.8946], ["O", "8f", 0.0518, 0.3742, 0.9916], ["O", "8f", 0.0524, 0.1238, 0.9919], ["O", "8f", 0.1053, 0.2489, 0.4606], ["O", "8f", 0.1226, 0.4408, 0.3889], ["O", "8f", 0.1267, 0.059, 0.3921], ["O", "8f", 0.142, 0.1192, 0.7142], ["O", "8f", 0.1425, 0.3809, 0.7107], ["O", "8f", 0.249, 0.3826, 0.9987]], "relaxed_in": "r²SCAN", "starting_structure": "a measured one from the Crystallography Open Database"}, "ground_state": {"method": "r²SCAN", "program": "our DFT code", "energy_above_hull_meV_per_atom": 8, "magnetic_order": "none"}, "notes_on_the_results": {"notes": ["Charges from +3 to −1 were calculated, in a supercell of 104 atoms whose images lie 12.1 Å apart. There, at one mean-value k-point, away from Γ, VASP relaxed 18 defect structures with PBEsol, and then, with r²SCAN, the best at each charge that the defect held. A relaxation stops, often at its first step in the second functional, once it is predicted to gain under 4 meV more in the first or 8 meV in the second, and that gain is counted. One that runs out of steps may have up to 50 meV left. The size correction (after Kumagai and Oba) uses a static permittivity of 6.1 to 9.1 by axis. Of three sites it is on the one that is lowest at a charge of −1, by 0.01 and 0.01 eV in PBEsol. Its other charges were started only there, and on another site its levels may differ. Of the eight sites that O has, only three were calculated.", "The band edges are HSE06's, by our DFT code, 5.9 eV apart. Aligned by the mean electrostatic potential, HSE06's valence-band top lies 0.84 eV below r²SCAN's, and its conduction-band bottom 0.32 eV above r²SCAN's, whose gap is 4.77 eV with the supercell's settings. Unless it is said below, a deep level stays put while those edges move, so its depth changes by that edge's shift.", "The defect's levels aren't settled, since at a charge of +3 the whole cell rearranged. Started from the same rearrangement, the perfect supercell gains nothing that matters in PBEsol, so the rearrangement is the defect's own, and reaches too far for this cell.", "The study goes on without counting those runs of the defect, so none of the numbers below is settled. As the Fermi level rises through the gap, the defect's charge goes from +2 to 0, then −1. (+2/0) lies 1.25 eV above the valence-band top and 4.68 eV below the conduction-band bottom. It takes more than one electron at once (negative U), and there the charge +1 lies 0.59 eV higher. (0/−1) lies 3.16 eV above the valence-band top and 2.77 eV below the conduction-band bottom. A missing state could only deepen the acceptor level.", "At a charge of −1, it has 1 Ge at 1.75 Å and 1 Al at 1.77 Å, where O had 1 Al at 1.76 Å and 1 Ge at 1.76 Å. At a charge of 0, with one unpaired electron and 81% of the atoms' spin on one N, it has 1 Ge at 1.82 Å and 1 Al at 1.84 Å, where O had 1 Al at 1.76 Å and 1 Ge at 1.76 Å. At a charge of +2, with one unpaired electron and 91% of the atoms' spin on one N and one O, it has 1 O at 1.36 Å and 1 Al at 1.93 Å, where O had 1 Al at 1.76 Å and 1 Ge at 1.76 Å (of which 1 Ge is now 2.07 Å away), and lies 1.0 Å off the site, and one O atom has moved 1.7 Å towards the defect's site.", "Formation energy, not settled: 3.30 eV with the Fermi level in mid-gap (0.81 eV at the valence-band top and 0.54 eV at the conduction-band bottom), under the conditions of growth that favour the defect most, with chemical potentials, counted from the elements at 0 K, of −1.03 eV for N and −2.87 eV for O, in equilibrium with elemental Ge, N₂ gas at 1000 K and 1 bar, solid Ba₃Al₁₀GeO₂₀ (structure by analogy) and solid BaGeO₃ from OQMD.", "At a charge of −1 the defect can capture a hole from the valence-band top, which frees 3.16 eV. Its luminescence isn't settled, since its levels aren't, so these numbers are only for information. The atoms then move, by 3.6 amu^½ Å in mass-weighted distance, and give 1.18 eV to phonons, so the emission peaks at 1.98 eV. Of that relaxation, 0.40 eV is the correction for the cell's size, mostly for the ions' polarisation beyond it. The motion and its forces are only those within the cell. By the forces that set off that motion, the phonons' mean energy is 69 meV, and so the Huang–Rhys factor is 17. That makes the band 0.67 eV wide at half its height in the cold, and 0.72 eV at 300 K. The two states' parabolas cross 0.82 eV up, which is the classical barrier to capture without light. Any error in HSE06's gap passes into these energies.", "At a charge of +3 at least one starting structure didn't settle, or rearranged the whole cell, and is left out.", "These further numbers aren't settled. Another state at a charge of +3 isn't counted, since the whole cell rearranged. If it is counted, then by r²SCAN's own states, at +3, +2, +1, 0 and −1, (+3/0) lies 1.40 eV above the valence-band top.", "The remaining notes are on the crystal's structure and ground state.", "The crystal lies 8 meV per atom above another structure of this formula, one built by analogy with a form of BaAl₂Si₂O₈, in space group P2_1/c."]}, "run_times": {"this_property": ["Our DFT code, r²SCAN single point (52 atoms, 12 k-points): 11 s on 16 vCPUs (AMD EPYC).", "Our DFT code, HSE06 single point (52 atoms, 8 k-points): 2.9 min on 32 vCPUs (AMD EPYC).", "Our DFT code, r²SCAN single point with band energies (52 atoms, 30 k-points, bands at 4 k-points): 19 s on 16 vCPUs (AMD EPYC).", "Our DFT code, r²SCAN DFPT Γ-point phonons, permittivity and Born charges with their ground state (52 atoms, 12 k-points, further k-points of its own for the field's response): 3.9 min on 16 vCPUs (AMD EPYC).", "pydefect, finite-size charge corrections, 21 runs: 2 to 3 s each on 4 vCPUs, summing to 44 s.", "Its runs, timed or not, include those on the perfect crystal, and any on an element, but not those behind its hull of competing phases."]}}